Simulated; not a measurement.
{"formula": "MgCd2Te3", "space_group": "Cc", "property": "surface energy and band edges", "of": {"face": "(1 0 1)", "terminations": ["MgCd2Te3, with MgCd2Te3 at 2.29 Å beneath it as cut", "MgCd2Te3, with MgCd2Te3 at 2.29 Å beneath it as cut"]}, "method": {"name": "r²SCAN+rVV10 on a slab, with HSE06 for the band edges that are marked so", "program": "dft", "known_error": "In our tests on ten faces, ionisation energies were on average 0.4 eV off in HSE06 and 0.8 in r²SCAN, and up to 1.1 and 1.7 too low (MgO), and seven faces' affinities 0.3 and 0.4 eV off on average, and up to 0.9 and 1.2; the surface energy is untested."}, "notes": ["The cut breaks 4.5 Cd–Te (2.82 to 2.83 Å) and 2.2 Mg–Te (2.78 Å) bonds per nm², for the two new faces together.", "The slab's two sides end in the same planes, but their atoms may lie differently, so its energy and stress are their means, and any pair of numbers has one for each.", "The slab is bare and stoichiometric. A learned potential (PET-OMat) chose its cut and starting positions, from which r²SCAN+rVV10 relaxed it, with its middle held. A reconstruction may have been missed.", "The remaining notes are on the crystal's structure and ground state.", "The gap in r²SCAN+rVV10 is typically 20 to 30% too narrow, by our tests.", "With spin–orbit coupling a gap in r²SCAN+rVV10 is usually too narrow, so it needn't be nearer the real one than the gap without."], "caution": "Some of these results are doubtful; see the notes after them.", "structure": {"cell": {"a": 7.946, "b": 13.766, "c": 7.953, "beta": 109.47}, "sites": [["Mg", "4a", 0, 0.0829, 0], ["Cd", "4a", 0.0007, 0.2493, 0.5018], ["Cd", "4a", 0.0013, 0.4166, 0.0012], ["Te", "4a", 0.3715, 0.0836, 0.1244], ["Te", "4a", 0.3776, 0.2522, 0.6251], ["Te", "4a", 0.3784, 0.4189, 0.1291]], "relaxed_in": "r²SCAN+rVV10", "starting_structure": "a calculated one from the Alexandria database", "slab": {"atoms": 96, "thickness_A": 18.4, "surface_cell": {"a": 12.98, "b": 13.77, "gamma": 90.0}}}, "values": {"mean_surface_energy_J_per_m2": 0.41, "ionisation_energy_eV": [5.76, 5.75], "electron_affinity_eV": [3.97, 3.95], "ionisation_energy_hse06_eV": [5.99, 5.97], "electron_affinity_hse06_eV": [3.84, 3.82], "mean_tensile_surface_stress_averaged_over_directions_N_per_m": 0.2, "outer_atoms_move_out_from_slab_middle_A": [{"Te": 0.22, "Cd": -0.61, "Mg": -0.54}, {"Te": 0.22, "Cd": -0.59, "Mg": -0.56}]}, "ground_state": {"method": "r²SCAN+rVV10", "program": "dft", "energy_above_hull_meV_per_atom": 2, "magnetic_order": "none"}, "notes_on_the_results": {"notes": ["Those differ slightly, which adds to the error of any difference between the runs, and can by itself fail a check.", "The values leave out spin–orbit coupling, which takes the crystal's gap from 1.79 to 1.53 eV, and can move both band edges."]}, "run_times": {"this_property": ["The learned potential PET-OMat, first guess at the structure, which DFT may not use (12 atoms): 12 s on 4 vCPUs (Intel Xeon).", "The learned potential PET-OMat, screening and relaxations of candidate slabs, 3 runs (at most 128 atoms): from 73 s (1 face) to 6.9 min (15 faces) on 16 vCPUs (AMD EPYC), summing to 9.4 min.", "r²SCAN+rVV10 single point, 9 runs: from 16 s (12 atoms, 33 k-points) to 3.8 min (60 atoms, 3 k-points, cell with vacuum) on 4 vCPUs, summing to 13 min.", "r²SCAN+rVV10 single point, 3 runs (cell with vacuum): from 27 s (36 atoms, 9 k-points) to 85 s (96 atoms, 3 k-points) on 16 vCPUs (AMD EPYC), summing to 3.0 min.", "r²SCAN+rVV10 single point, 2 runs (96 atoms, cell with vacuum): 5 s (3 k-points) and 6 s (4 k-points) on one H100 GPU.", "r²SCAN+rVV10 relaxation in a fixed cell, 3 runs (cell with vacuum, 4 steps): from 23 s (24 atoms, 9 k-points) to 2.4 min (60 atoms, 3 k-points) on 16 vCPUs, summing to 3.4 min.", "r²SCAN+rVV10 relaxation in a fixed cell, 4 runs (cell with vacuum): from 5 s (36 atoms, 9 k-points, 5 steps) to 8 s (96 atoms, 4 k-points, 5 steps) on one H100 GPU, summing to 27 s.", "r²SCAN+rVV10 single point with band energies, 4 runs (cell with vacuum): from 54 s (36 atoms, 9 k-points, bands at 20 k-points) to 7.6 min (96 atoms, 3 k-points, bands at 11 k-points) on 16 vCPUs, summing to 14 min.", "HSE06 single point (12 atoms, 3×3×3 k-mesh): 19 s on 16 vCPUs (AMD EPYC).", "r²SCAN+rVV10 single point with band energies (12 atoms, 3×3×3 k-mesh, bands at 1 k-point): 12 s on 4 vCPUs (Intel Xeon 6975P-C).", "HSE06 single point (24 atoms, 4 k-points, cell with vacuum): 10 min on 16 vCPUs (AMD EPYC).", "r²SCAN+rVV10 relaxation in a fixed cell (36 atoms, 9 k-points, cell with vacuum, 5 steps): 26 s on 16 vCPUs (AMD EPYC).", "r²SCAN+rVV10 single point, 3 runs (cell with vacuum): from 12 s (60 atoms, 1 k-point) to 29 s (60 atoms, 2 k-points) on 16 vCPUs (AMD EPYC), summing to 57 s.", "r²SCAN+rVV10 single point (24 atoms, 4 k-points, cell with vacuum): 22 s on 4 vCPUs (AMD EPYC).", "HSE06 single point, 3 runs (cell with vacuum): from 40 s (24 atoms, 4 k-points) to 5.8 min (60 atoms, 2 k-points) on 16 vCPUs, summing to 7.5 min.", "Together these used 14 vCPU-hours and 38 s of an H100.", "These runs were for 4 cuts of its faces together."]}}